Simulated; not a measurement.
{"title": "A matched pair for the selective deposition of Mo: Mo(cht)(CO)₃, with SiMe₂(NMe₂)₂ as the inhibitor, on W(110) and on Si₃N₄", "precursor": "Mo(cht)(CO)₃ [tricarbonyl(cycloheptatriene)molybdenum]", "inhibitor": "SiMe₂(NMe₂)₂ [bis(dimethylamino)dimethylsilane]", "co-reactant": "H₂ [hydrogen]", "series": ["Selective deposition: each precursor, after SiMe₂(NMe₂)₂ [bis(dimethylamino)dimethylsilane], on two surfaces. The first is bare W(110), and the second is amorphous Si₃N₄ with 4.3 NH₂ and 4.3 NH per nm²", "Selective deposition: Mo(cht)(CO)₃ [tricarbonyl(cycloheptatriene)molybdenum], after each inhibitor, on two surfaces. The first is bare W(110), and the second is amorphous Si₃N₄ with 4.3 NH₂ and 4.3 NH per nm²"], "method": "Plane-wave PAW DFT, on periodic slabs. Learned potentials quenched any glass and proposed the poses and paths, and r²SCAN+rVV10 refined the lowest, so it gives the structures, bond lengths and charges. The other functionals' energies are single points on those structures, with hybrids only where the slab has a gap. A lower pose or path may exist, and only a few sorts of first reaction were searched. On a layer those were up to three sorts at what is left of the surface, and one attack on the inhibitor.", "known_errors": "Such calculations failed our test of whether they predict a measured selectivity. A kinetic rule, which we fixed beforehand, turned their energies into a call of growth on one surface, on the other, or with no selectivity. It was right for 22 of 50 published cases (44%), where always saying “no selectivity” is right for 25. Of the 25 selective cases it got 6 and had 3 backwards, and it called 9 of the other 25 selective. Where all the functionals agreed it was right for 19 of 38. On 24 further cases it got 11, as does that same guess. This tests the slabs, the energies and that rule together, and says nothing of any one energy's accuracy. The simpler comparisons of rates that are given here weren't tested themselves, and neither they nor the methods' agreement should be read as a forecast of whether or where a film grows. Each surface is one small, ideal patch, which is taken to stay as it is. A rate is that of the most reactive site that was found, however scarce, so a face with few such sites can seem as reactive as one with many. Steps, grain boundaries, dirt, later reactions, the precursor's decomposition in the gas and the growth of nuclei are left out, so a ratio of first steps' rates isn't a film's selectivity. This method's transition states missed our check against measurements: r²SCAN+rVV10 put 18 of 19, mostly of small molecules on silicon and metals, lower against the gas than experiments do, and was off by 0.38 eV on average (76% of their mean size, or 3.7 decades in a rate at 250 °C), and rev-vdW-DF2 by 0.30 eV (59%). A second check judged r²SCAN+rVV10's mean errors by pass marks that we fixed beforehand. Its measurements are mostly of small molecules, and its desorptions mostly of weakly bound ones, near 200 K. The 55 free-energy barriers to desorption from metals were 22% off, mostly too high, which passes, but is no better than guessing one value for all (rev-vdW-DF2 was 30% off, mostly too low, and misses). Without Au and Ag r²SCAN+rVV10's error is 32%, which would miss. The 31 on bare oxides and graphite were 18% off, which passes (rev-vdW-DF2 was 29% off, and misses). The 20 prefactors of desorption were 1.5 decades off, mostly too high, which only just passes, but is no better than guessing one value for all. The 16 free-energy barriers to a first reaction on metals were 26% off, mostly too low, which misses (rev-vdW-DF2 was 26% off, mostly too low, and misses). The 14 free-energy barriers to a layer's decomposition on metals were 51% off, mostly too high, which misses, and is no better than guessing one value for all (rev-vdW-DF2 was 50% off, and misses). The worst was four times too high, in a perfect layer that left its fragments no free site, and 3 more layers gave no value. The 10 chances that a precursor reacts at a collision were 4.2 decades off, too high in 8, which misses, and is no better than guessing one value for all (rev-vdW-DF2 was 4.0 decades off, too high in 8, and misses). About half of those references are our estimates from the dose that saturates a face, whereas the calculation is for its best site. The 12 chances that H₂ or CH₄ reacts at a collision with a metal were 1.6 decades off, too high in 12, which passes (rev-vdW-DF2 was 1.0 decades off, too high in 10, and passes). The 43 full layers' densities were 27% off, which misses. On metals the outcome was right for 42 of 43 molecules that react on heating, and 18 of 27 that leave whole, which misses. Another 5 of its slowest cases hadn't ended. No rate was checked for a precursor of Mo, Ru or Hf, on a native oxide, or for any precursor on a layer. The Si₃N₄ slab isn't in its lowest form. The values here count from the slab as it was prepared, unless they say otherwise.", "definitions": "Energies are electronic ones, in eV, with no zero-point term. A binding energy, a top and a reaction energy count from the surface and the molecule apart, and are negative where they lie lower. A reaction's top is its highest saddle, or what stands in for one, and its products may lie higher still. Its barrier is that top above the whole molecule's bound state, as it's given. No barrier was searched between that state and the gas or a path's start, so the desorption barrier is taken as the binding's size. A reaction's values are those of the site where its path was followed, and its product may lie lower at another. A table of the fastest reaction's rates takes each method's own fastest at each temperature. But on a layer each reaction's way in from the gas was followed too, and gives the top where it's the harder step. A layer's loss counts from the intact layer, with any co-reactant apart. It's that of one of the better-held molecules, so a weaker one may go sooner, and the last ones later. A method that has no value for it is given r²SCAN+rVV10's in the fates. Those and the uptakes are a freshly dosed layer's, before any co-reactant. A star marks what is bound to the surface, and ·H a molecule or ligand that has taken up a hydrogen.", "rates": {"about": "Rates are by transition-state theory, from each named method's energies on r²SCAN+rVV10's structures, with a value for each temperature. The spread is the range of the methods' logarithms. rev-vdW-DF2 and optB88-vdW are close kin, so their agreement shows little. Gases are ideal, with their translation, rigid rotation, symmetry number and spin. Calculated vibrations are r²SCAN+rVV10's harmonic ones, of the whole molecule and of the surface's light atoms that it engages. A small imaginary one counts as real, and any under 50 cm⁻¹ is raised to that. Estimated vibrations come from a rule of ours, which turns a gas's rigid motions into soft vibrations and is fitted to calculated ones, so their prefactors are only typical ones. On 919 calculated states, most of them outside that fit, it misses the free energy's thermal part by 12% on average (about 13-fold in a rate at 280 °C), and by far more with bulky ligands, so it's shifted to match a like calculated state where there is one. For a bulky precursor that is bonded or reacting on an insulator's layer, that shift instead comes from fits of ours to how tightly its structure is held, made on about 4,000 calculated states. With each face left out in turn, they miss those states' thermal part by 5% on average (about threefold in a rate at 250 °C). They're less sure in the most crowded states, and at a top that is no saddle. On a conductor's layer the same fits are used, and are less sure, since they were made on insulators. They're corrected there by half of their mean miss on the clean face, for that precursor or else for others. Every site is taken to cover 0.2 nm², to match the calculated one, to ignore its neighbours and to trap each molecule that strikes it while it's empty. Desorption follows from that by detailed balance. “At once” marks a constant over kT/h, about 10¹³ s⁻¹, where this theory fails and no spread is given. A reaction's rate is how fast an unreacted site is converted for good, if that were its only reaction. A product can fall back until its by-product leaves, or until a further step uses it up, which is assumed to take a second. Only the time that a site spends unreacted is counted, unless a reaction's note says otherwise, so a rate can exceed that step's. A layer's group that leaves as a molecule counts as lost only once it's in the gas. An H atom that splits off an arriving molecule on a metal is assumed not to return. The rate includes the wait for a molecule, so it can't exceed the collisions, and methods that all reach that limit may still differ on the barrier. Tunnelling, other conformers and a weakly bound molecule's free gliding are left out, so the spread isn't the whole error. These are single steps on an ideal face, and not rates of growth.", "celsius": [150, 250, 350], "pressures_Pa": {"precursor": 10, "inhibitor": 100, "co-reactant": 100}}, "surfaces": {"W(110)": {"is": "bare W(110)", "work_function_eV": {"r²SCAN+rVV10": 4.99}}, "Si₃N₄": {"is": "amorphous Si₃N₄ with 4.3 NH₂ and 4.3 NH per nm²", "note": "This is one patch of 1.2 nm² of one glass, whose sites differ from each other and from other patches'. Its top has tetrahedra that share an edge, which may be unusually reactive.", "slab's_band_edges_from_the_vacuum_eV": {"r²SCAN+rVV10": {"highest_filled": -4.53, "lowest_empty": -0.76}, "HSE06-D3(BJ)": {"highest_filled": -5.15, "lowest_empty": -0.75}}}}, "precursor_on_the_clean_surfaces": {"W(110)": {"cell": "1.13 nm², 64 atoms before the gas, 3×3 k-points and 540 eV", "doubts": ["Some of these results are doubtful; see the notes after them."], "whole_molecule": {"held_by": "4 bonds between its Mo and the face's W, 9 bonds between its C and the face's W and 3 bonds between its O and the face's W", "shortest_distances_Å": {"its Mo to the face's W": 2.71, "its C to the face's W": 2.13, "its O to the face's W": 2.07}, "its_most_stretched_bond": "Mo–C, by 55%", "bader_charge_of_the_bound_molecule_e": -2.95, "binding_energy_eV": {"r²SCAN+rVV10": -6.57, "rev-vdW-DF2": -5.75, "optB88-vdW": -5.32, "spread": "1.25 eV (19%)"}, "vibrations": "calculated", "desorption": {"log10_prefactor_per_second_at_250_C": 21.5, "log10_rate_constant_per_second": {"r²SCAN+rVV10": [-58.3, -43.1, -32.7], "rev-vdW-DF2": [-48.5, -35.1, -26.1], "optB88-vdW": [-43.4, -31.0, -22.6], "spread": [14.9, 12.1, 10.1]}}}, "fastest_reaction_by_r²SCAN+rVV10_at_250_C": {"equation": "Mo(cht)(CO)₃ → C₁₀H₇MoO₃* + H*, by C–H scission", "doubts": ["Some of these results are doubtful; see the notes after them."], "sort": "scission of one of its C–H bonds", "lengths_at_its_top_Å": {"C–H, parting": 1.54}, "bader_charge_of_the_gas's_atoms_at_its_end_e": -4.06, "reaction_energy_eV": {"r²SCAN+rVV10": -7.28, "rev-vdW-DF2": -6.3, "optB88-vdW": -5.76, "spread": "1.52 eV (21%)"}, "vibrations": "calculated", "log10_prefactor_per_second_at_250_C": 12.9, "notes_on_the_results": {"doubts": ["Its reaction energy is that of a lower form of the product, to which no way was calculated."]}}, "other_reactions": [{"equation": "Mo(cht)(CO)₃ → Mo(cht)(CO)₂* + CO*", "doubts": ["Some of these results are doubtful; see the notes after them."], "r²SCAN+rVV10": {"reaction_energy_eV": -6.89}, "notes_on_the_results": {"doubts": ["At 250 °C its product mostly falls back.", "Its reaction energy is that of a lower form of the product, to which no way was calculated."]}}], "notes_on_the_results": {"doubts": ["The bound molecule has a bond far longer than in the gas (Mo–C, by 55%), so it's only loosely called whole. Its binding, and the barriers that count from it, are those of a molecule that has already opened or partly come apart."]}}}, "inhibitor_on_the_clean_surfaces": {"W(110)": {"cell": "1.13 nm², 64 atoms before the gas, 3×3 k-points and 510 eV", "whole_molecule": {"held_by": "2 bonds between its N and the face's W", "shortest_distances_Å": {"its N to the face's W": 2.38}, "its_most_stretched_bond": "Si–N, by 5%", "bader_charge_of_the_bound_molecule_e": -0.11, "binding_energy_eV": {"r²SCAN+rVV10": -1.95, "rev-vdW-DF2": -1.6, "optB88-vdW": -1.61, "spread": "0.35 eV (18%)"}, "vibrations": "calculated", "desorption": {"log10_prefactor_per_second_at_250_C": 20.9, "log10_rate_constant_per_second": {"r²SCAN+rVV10": [-1.4, 2.9, 5.7], "rev-vdW-DF2": [2.7, 6.2, 8.5], "optB88-vdW": [2.5, 6.1, 8.4], "spread": [4.1, 3.3, 2.8]}}}, "fastest_reaction_by_r²SCAN+rVV10_at_250_C": {"equation": "SiMe₂(NMe₂)₂ → C₆H₁₇N₂Si* + H*, by C–H scission", "sort": "scission of one of its C–H bonds", "lengths_at_its_top_Å": {"C–H, parting": 1.41}, "bader_charge_of_the_gas's_atoms_at_its_end_e": -0.96, "vibrations": "calculated and estimated", "log10_prefactor_per_second_at_250_C": 12.4}, "other_reactions": [{"equation": "SiMe₂(NMe₂)₂ → SiMe₂(NMe₂)* + NMe₂*", "doubts": ["Some of these results are doubtful; see the notes after them."], "notes_on_the_results": {"doubts": ["On its path the molecule comes near its periodic image, so the values include that contact.", "Its reaction energy is that of a lower form of the product, to which no way was calculated."]}}]}, "Si₃N₄": {"cell": "1.16 nm², 105 atoms before the gas, 1×1 k-points and 510 eV", "whole_molecule": {"held_by": "1 hydrogen bond between its N and the face's H", "shortest_distances_Å": {"its N to the face's H": 2.31}, "bader_charge_of_the_bound_molecule_e": 0.0, "binding_energy_eV": {"r²SCAN+rVV10": -0.75, "rev-vdW-DF2": -0.66, "optB88-vdW": -0.92, "HSE06-D3(BJ)": -0.81, "ωB97M-V": -0.87, "spread": "0.26 eV (35%)"}, "vibrations": "calculated", "desorption": {"log10_prefactor_per_second_at_250_C": 18.2, "log10_rate_constant_per_second": {"r²SCAN+rVV10": [10.6, 12.0, 13.0], "rev-vdW-DF2": [11.7, 12.9, "at once"], "optB88-vdW": [8.6, 10.4, 11.7], "HSE06-D3(BJ)": [9.9, 11.5, 12.5], "ωB97M-V": [9.2, 11.0, 12.1], "spread": [3.1, 2.5, null]}}}, "fastest_reaction_by_r²SCAN+rVV10_at_250_C": {"equation": "N–H* + SiMe₂(NMe₂)₂ → N–SiMe₂(NMe₂)* + HNMe₂", "sort": "exchange of its NMe₂ with the face's N–H", "lengths_at_its_top_Å": {"N–H, parting": 1.69, "H–N, forming": 1.07, "Si–N, forming": 2.45}, "reaction_energy_with_the_by_product_in_the_gas_eV": {"r²SCAN+rVV10": -0.47, "rev-vdW-DF2": -0.41, "optB88-vdW": -0.56, "HSE06-D3(BJ)": -0.62, "ωB97M-V": -0.55, "spread": "0.21 eV (45%)"}, "desorption_barrier_of_the_by_product_eV": {"r²SCAN+rVV10": 0.43, "rev-vdW-DF2": 0.41, "optB88-vdW": 0.52, "HSE06-D3(BJ)": 0.48, "ωB97M-V": 0.45, "spread": "0.11 eV (26%)"}, "vibrations": "calculated", "log10_prefactor_per_second_at_250_C": 11.3}}}, "inhibitor_layers": {"W(110)": {"form": "a layer of SiC₄H₁₂N and C₂H₆N from SiMe₂(NMe₂)₂, held by Si–W and N–W bonds (SiMe₂(NMe₂)₂ → SiC₄H₁₂N* + C₂H₆N*)", "molecules_in_the_cell": 2, "molecules_per_nm2": 1.3, "height_Å": 4.6, "bonds_to_the_face_of_its_largest_fragment": {"Si–W": {"for_each_molecule": 2.0, "mean_Å": 2.73}, "N–W": {"for_each_molecule": 1.0, "mean_Å": 2.28}}, "share_of_the_face_hidden_from_above": 0.83, "widest_opening_from_above_Å": 2.0, "widest_opening_with_one_missing_Å": 6.2, "energy_of_adding_the_first_eV": {"r²SCAN+rVV10": -3.34, "rev-vdW-DF2": -3.0, "optB88-vdW": -2.93, "spread": "0.41 eV (12%)"}, "loss_by_heat": {"equation": "C₄H₁₂NSi* → CH₃* + C₃H₉NSi*", "doubts": ["Only the scission of one of each molecule's Si–C bonds was searched. Its other bonds may part far sooner.", "Some of these results are doubtful; see the notes after them."], "reaction_energy_eV": {"r²SCAN+rVV10": 0.48, "rev-vdW-DF2": 0.46, "optB88-vdW": 0.49, "spread": "0.03 eV (6%)"}, "vibrations": "calculated and estimated", "log10_rate_of_crossing_its_top_per_molecule_per_second": {"r²SCAN+rVV10": [4.2, 5.9, 7.0], "rev-vdW-DF2": [4.4, 6.0, 7.1], "optB88-vdW": [4.0, 5.7, 6.9], "spread": [0.4, 0.3, 0.2]}, "notes_on_the_results": {"doubts": ["By r²SCAN+rVV10 at 250 °C its product mostly falls back, so its rate of crossing is an upper limit on its decomposing by this path.", "In C₄H₁₂NSi* → CH₃* + C₃H₉NSi* nothing was followed to the gas. Its products lie where the path ended, which may be far above their lowest places. So the molecule may decompose nearly as fast as it crosses that top."]}}}, "Si₃N₄": {"no_layer": "No layer was built, since by r²SCAN+rVV10 the whole molecule leaves within a second even at 100 °C, and no reaction that was found would leave a lasting product within an hour at 1 kPa and up to 400 °C."}}, "precursor_on_a_full_layer": {"W(110)": {"note": "These take the layer as given, though r²SCAN+rVV10 doesn't show it to stay at 150 or 250 or 350 °C.", "cell": "1.48 nm², with 138 atoms in the slab and its layer, 2×2 k-points and a cutoff of 540 eV", "not_searched": ["No attack on the inhibitor was searched, since none of the usual sorts suits it and this precursor."], "whole_molecule": {"held_by": "no bond or hydrogen bond, going by distances", "shortest_distances_Å": {"its C to an inhibitor's H": 2.69}, "height_of_its_Mo_above_the_undisturbed_layer's_highest_heavy_atom_Å": 3.1, "bader_charge_of_the_bound_molecule_e": -0.1, "binding_energy_eV": {"r²SCAN+rVV10": -0.62, "rev-vdW-DF2": -0.51, "optB88-vdW": -0.73, "spread": "0.22 eV (35%)"}, "vibrations": "estimated", "desorption": {"log10_prefactor_per_second_at_250_C": 17.9, "log10_rate_constant_per_second": {"r²SCAN+rVV10": [11.8, 13.0, "at once"], "rev-vdW-DF2": ["at once", "at once", "at once"], "optB88-vdW": [10.5, 12.0, 12.9]}}}, "notes_on_the_results": {"doubts": ["The whole precursor binds more strongly once it has entered between the inhibitors, which is listed as a reaction."]}}}, "precursor_on_a_layer_with_one_molecule_missing": {"W(110)": {"note": "These take the layer as given, though r²SCAN+rVV10 doesn't show it to stay at 150 or 250 or 350 °C.", "cell": "1.48 nm², with 111 atoms in the slab and its layer, 2×2 k-points and a cutoff of 540 eV", "doubts": ["Some of these results are doubtful; see the notes after them."], "not_searched": ["No further reaction was searched, since in the learned potential the precursor reacts freely with the face itself."], "whole_molecule": {"held_by": "bonding of its Mo to the face's W, bonding of its C to the face's W, bonding of its O to the face's W and bonding of its H to the face's W", "shortest_distances_Å": {"its Mo to the face's W": 2.6, "its C to the face's W": 2.07}, "height_of_its_Mo_above_the_undisturbed_layer's_highest_heavy_atom_Å": -1.4, "bader_charge_of_the_bound_molecule_e": -3.29, "binding_energy_eV": {"r²SCAN+rVV10": -5.35, "rev-vdW-DF2": -4.59, "optB88-vdW": -4.32, "spread": "1.03 eV (19%)"}, "vibrations": "estimated", "desorption": {"log10_prefactor_per_second_at_250_C": 20.8, "log10_rate_constant_per_second": {"r²SCAN+rVV10": [-43.3, -31.0, -22.7], "rev-vdW-DF2": [-34.2, -23.7, -16.6], "optB88-vdW": [-31.0, -21.1, -14.4], "spread": [12.3, 9.9, 8.3]}}}, "fastest_reaction_by_r²SCAN+rVV10_at_250_C": {"equation": "Mo(cht)(CO)₃ → C₁₀H₇MoO₃* + H*, by C–H scission", "doubts": ["Some of these results are doubtful; see the notes after them."], "sort": "scission of one of its C–H bonds", "lengths_at_its_top_Å": {"C–H, parting": 1.63}, "reaction_energy_eV": {"r²SCAN+rVV10": -5.57, "rev-vdW-DF2": -4.82, "optB88-vdW": -4.48, "spread": "1.09 eV (20%)"}, "vibrations": "estimated", "log10_prefactor_per_second_at_250_C": 12.3, "notes_on_the_results": {"doubts": ["By r²SCAN+rVV10 at 250 °C its H could return within a second, so its rate holds only if that H is carried off."]}}, "notes_on_the_results": {"doubts": ["It counts as whole here, but has taken so much charge from the surface that it has all but reacted."]}}}, "comparison": {"about": "These are calculated steps on ideal slabs, and no forecast of whether or where a film grows, even where the methods agree. A rule that we built on such steps called 22 of 50 published cases of selective deposition rightly (44%), where always saying “no selectivity” gets 25. What follows comes from the same states as the rates above. The precursor's uptake is how often an empty site gains it for at least a second. Where the bound molecule stays that long, every collision is assumed to count, less any that a calculated saddle before that state turns back. Otherwise it's the collisions times the chance of its likeliest reaction that leaves its central atom there. It has a range where a product can fall back or carry that atom off, or where the whole molecule, if it ignored its neighbours, would fill most sites but leaves within a second, as the further step that uses that state up takes a second or no time. Where r²SCAN+rVV10 has a by-product leave within that second, its calculated exit is the further step, and gives no range. By our own criterion the inhibitor stays where a lone molecule takes the layer's form within 100 s at 100 Pa, and then can't return to the gas within a second. A form that loses an H to a metal, or an acidic one to a bare metallic nitride's N or a metal's adsorbed O (whose hop to the metal is assumed), stays instead unless it's over 0.2 eV uphill in free energy, with that H adsorbed or gone as H₂ at 0.1 Pa, and always where we lack the H's energy. The layer is then taken to be complete, unless heat removes one of its molecules, or takes one over the top of a scission on a metal (other than a β hydrogen's), within a second, which may only thin it, and the precursor then has no rate. Nor has it where a form that wouldn't last crosses such a top, or loses one of two fragments other than H, sooner than it returns to the gas. Otherwise, where no form stays the surface is taken to be clean, though a few molecules may still break there, and where only another form does, whose layer wasn't calculated, the precursor has no rate. A layer is full by our own cut-off on what a further molecule gains, and a missing molecule's site is as it was before the inhibitor came. Further bonds, cross-links and reactions of a molecule's leftover ligands are left out, and only a few sorts of loss were searched. A form that has given off a by-product is assumed not to return, though on a hydroxylated oxide it might, by taking a neighbouring OH's proton.", "the_inhibitor's_fate": {"W(110)": {"note": "These leave out a possible way of decomposing, which wasn't searched.", "r²SCAN+rVV10": ["thins or decomposes", "thins or decomposes", "thins or decomposes"], "rev-vdW-DF2": ["thins or decomposes", "thins or decomposes", "thins or decomposes"], "optB88-vdW": ["thins or decomposes", "thins or decomposes", "thins or decomposes"]}, "Si₃N₄": {"r²SCAN+rVV10": ["reacts too slowly to stay", "reacts too slowly to stay", "reacts too slowly to stay"], "rev-vdW-DF2": ["reacts too slowly to stay", "reacts too slowly to stay", "reacts too slowly to stay"], "optB88-vdW": ["reacts too slowly to stay", "reacts too slowly to stay", "reacts too slowly to stay"], "HSE06-D3(BJ)": ["reacts too slowly to stay", "reacts too slowly to stay", "reacts too slowly to stay"], "ωB97M-V": ["reacts too slowly to stay", "reacts too slowly to stay", "reacts too slowly to stay"]}}, "log10_of_the_precursor's_uptake_on_W(110)_over_that_on_Si₃N₄": {"without the inhibitor": {"r²SCAN+rVV10": ["6.9 to 13.5", "6.8 to 12.0", "6.7 to 11.0"], "rev-vdW-DF2": ["7.5 to 15.4", "7.3 to 13.5", "7.2 to 12.2"], "optB88-vdW": ["4.8 to 12.3", "5.1 to 11.0", "5.3 to 10.1"], "spread": [3.1, 2.5, 2.1]}}, "at_250_C": {"the inhibitor": "By r²SCAN+rVV10, on W(110) the inhibitor thins or decomposes, and on Si₃N₄ it reacts too slowly to stay. On W(110) heat breaks up a better-held molecule of the layer in very roughly 10^-6 s (C₄H₁₂NSi* → CH₃* + C₃H₉NSi*, +0.5 eV), though its fragments may rejoin. What that leaves can differ from the calculated gap.", "without the inhibitor": "By r²SCAN+rVV10, on W(110) the precursor binds by 6.6 eV and stays, and is assumed to be taken up at every collision, which is an upper limit, as any barrier on its way in is left out. On W(110) its bound state already has a bond far longer than in the gas, and so is partly reacted. On Si₃N₄ the precursor is taken up by reacting (Mo(cht)(CO)₃ → Mo(cht)(CO)₂* + CO), at about 10^-8 s⁻¹, or at very roughly 10^-3 s⁻¹ if the product of another path (N–H* + Mo(cht)(CO)₃ → N–Mo(CO)₃(cht·H)*), which can fall back, is used up at once. Its calculated uptake is at least tenfold faster on W(110) by all 3 methods."}}, "run_times": {"about": "Measured hours of all the calculations that this pair draws on, most of which other records share. A card is a GPU.", "programs": ["dft", "dft", "PET-MAD-S 1.6.0", "simple-dftd3 1.7"], "r²SCAN+rVV10": {"core_hours": 1383.1, "card_hours": 0.48}, "rev-vdW-DF2": {"core_hours": 123.37}, "optB88-vdW": {"core_hours": 133.48}, "HSE06-D3(BJ)": {"core_hours": 2.06, "card_hours": 0.08}, "ωB97M-V": {"core_hours": 11.38, "card_hours": 0.15}, "searches, and other runs": {"core_hours": 437.11, "card_hours": 0.21}}}